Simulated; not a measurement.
{"step": "Al–O + NH₃ → Al–NH₂ + H–O", "site": "one of the stack's own Al–O bonds", "place": "1.0 Å into the amorphous Al₂O₃ from interface 1, the upper As-terminated (001) face of In₀.₅Ga₀.₅As under Al₂O₃", "stack": "Al₂O₃ on As-terminated In₀.₅Ga₀.₅As(001)", "series": ["the reactions of one bond (at Al171–O246, one of the stack's own Al–O bonds) in a stack of Al₂O₃ on As-terminated In₀.₅Ga₀.₅As(001), by the reagent"], "model": "The clean cell has 247 atoms and is 11.8 × 11.7 Å in the plane. It repeats 20 Å of In₀.₅Ga₀.₅As and 12 Å of amorphous Al₂O₃, with no vacuum. The cell is a periodic stack of 20 Å of In₀.₅Ga₀.₅As(001), at its own r²SCAN lattice in the plane, and 12 Å of amorphous Al₂O₃, of about 3.2 g/cm³. The alloy is ordered, with In and Ga in alternate planes that are normal to the interface. The channel's two faces have 13 As–Al and 4 As–H bonds, and 4 As–As between their own atoms. The film has just enough oxygen to close every shell. The learned potentials NEP89 and PET-MAD melted the film and cooled it over about 110 ps, with restraints that kept the faces' chosen bonds, the layers and a small dipole, and kept it from crystallising. It was chosen from several such quenches for a clean gap and a weak field in the channel, in r²SCAN. r²SCAN made and undid 12 defects in it, to let it settle, and relaxed its atoms and its period. A real interface has many local structures, and this is only one model. Its faces' As was allowed to bond to the film's metal but not to O, which sets a large dipole. Seven As atoms there are threefold. In HSE06 the film's bands, and probably its defects' levels with them, lie 1.7 eV lower against the channel than on a cation-terminated (001) face, and the barrier for electrons is 1.1 eV in place of 2.8. Measured barriers are nearer the latter.", "method": "Plane-wave PAW DFT in our DFT code, with waves that fade out about a cutoff of 510 eV and end at 561, the one k-point (¼, ¼, ¼) and 0.01 eV of Gaussian smearing. A model of springs sketched routes for this step, with its possible partners and the sides from which they meet. A learned potential followed those, and proposed 4 routes. The meta-GGA r²SCAN took a single point at each one's top, and relaxed the ends of each, with all atoms free in a fixed lattice. It ran a climbing-image nudged elastic band of five inner images on 1 of them. The screened hybrid HSE06 then relaxed that route's ends and band again. The values in the double range-separated hybrid HISS are single points on HSE06's structures. The values in r²SCAN+rVV10 and the GGA RPBE are single points on r²SCAN's structures. The periodic images of each stage's fitted dipole are removed by this study's own model of layered dielectrics. Every functional's start, top and end were solved with a search for lower electronic states. This is one step at one site of one model, and another mechanism can be lower. The energies have no vibrations, tunnelling or temperature.", "known_errors": "Against 10 measured activation energies of H₂'s reaction with dangling bonds and of the H's loss, with zero-point terms, HSE06 was 0.35 eV off on average (16% of their size). That missed our marks, but beat predicting no change between like cases. The others' mean misses were: HISS 0.36 eV (17%), r²SCAN 0.39 eV (18%). At the Si and Ge of a channel, its barriers counted from H₂ in the gas were on average 0.33 eV too low (21%), and its energies to free an H atom 0.48 eV too high (18%). Some of the measured barriers count from H₂ dissolved in the oxide, which could move that first error by 0.1 eV (6%) either way. Those are all in Si, SiGe, SiC or SiO₂, and no other material's, passivant's or step's energy was checked. In 162 cases drawn at random, a wider search from another seed found a top over 0.1 eV lower in r²SCAN for 11, by up to 1.05 eV (65% of its barrier). In 124 cases, VASP's r²SCAN barrier on the same structures differed by 0.01 eV on average (0.9%).", "notes": ["In HSE06 and r²SCAN no part of the molecule ends on the bond's own Al171.", "In HSE06 and r²SCAN the program warned that an end may lie above its minimum, which would make the barrier from it too low.", "In r²SCAN another route's end, with the products placed otherwise, lies 2.68 eV under this one's, so the barrier from there is that much higher."], "conventions": "The reaction energy is the end's less the start's. Each is this route's own local minimum, with the reactants or the products side by side, and their lowest form can lie well under it. Atoms keep their numbers in the clean stack, but for added ones and the site's own H, which follow those, and z runs across the layers. Each near atom is given in one periodic image, so a bond may cross the cell's edge. An IAO charge is an atom's charge in our DFT code's intrinsic atomic orbitals.", "bonds_in_HSE06": {"broken": ["Al135–N248", "Al171–O246", "N248–H251"], "formed": ["In95–N248", "Al135–O214", "Al180–N248", "O246–H251"]}, "barrier_eV": {"HSE06": 2.85, "HISS": 3.0, "r²SCAN": 2.84, "r²SCAN+rVV10": 2.82, "RPBE": 2.79}, "reverse_barrier_eV": {"HSE06": 0.38, "HISS": 0.36, "r²SCAN": 0.42, "r²SCAN+rVV10": 0.43, "RPBE": 0.48}, "reaction_energy_eV": {"HSE06": 2.48, "HISS": 2.64, "r²SCAN": 2.43, "r²SCAN+rVV10": 2.39, "RPBE": 2.32}, "eV over the neutral site alone and NH₃ in the gas": {"start": {"HSE06": -0.35, "HISS": -0.46, "r²SCAN": -0.55, "r²SCAN+rVV10": -0.82, "RPBE": 0.27}, "top": {"HSE06": 2.5, "HISS": 2.54, "r²SCAN": 2.29, "r²SCAN+rVV10": 2.01, "RPBE": 3.07}, "end": {"HSE06": 2.12, "HISS": 2.18, "r²SCAN": 1.87, "r²SCAN+rVV10": 1.58, "RPBE": 2.59}}, "agreement_of_the_functionals": {"spread_of_the_barrier": "0.21 eV, or 7% of HSE06's barrier", "all_give_the_reaction_energy_one_sign": true}, "paths": {"HSE06": {"distance_along_it_angstrom": [0.0, 2.03, 3.82, 5.51, 7.76, 10.15, 11.59], "uncorrected_energy_eV": [0.0, 0.23, 0.04, 0.41, 0.98, 2.85, 2.47], "lengths_angstrom": {"In95–N248": [3.27, 3.75, 3.29, 3.62, 3.2, 2.9, 2.4], "Al135–O214": [3.15, 1.87, 2.99, 1.89, 1.88, 1.88, 1.88], "Al135–N248": [1.96, 2.92, 1.97, 2.94, 3.15, 3.07, 3.08], "Al171–O246": [1.95, 1.94, 1.94, 1.94, 1.92, 2.12, 2.47], "Al171–N248": [4.34, 4.35, 4.3, 4.11, 3.12, 2.92, 3.17], "Al180–N248": [3.64, 3.49, 3.57, 3.34, 2.17, 1.95, 1.98], "O246–H251": [3.39, 3.33, 3.32, 3.1, 2.94, 1.1, 0.97], "N248–H251": [1.02, 1.02, 1.02, 1.02, 1.02, 1.51, 2.56]}}, "r²SCAN": {"distance_along_it_angstrom": [0.0, 1.7, 3.01, 4.74, 6.61, 7.71, 8.92], "uncorrected_energy_eV": [0.0, 0.36, 0.71, 1.04, 2.84, 2.39, 2.42], "lengths_angstrom": {"In95–N248": [3.27, 3.59, 3.37, 3.2, 2.88, 3.35, 2.39], "Al135–O214": [3.14, 1.9, 1.92, 1.87, 1.88, 1.87, 1.88], "Al135–N248": [1.96, 2.82, 2.94, 3.13, 3.07, 2.85, 3.08], "Al171–O246": [1.95, 1.95, 1.94, 1.92, 2.14, 2.33, 2.55], "Al171–N248": [4.29, 4.25, 3.82, 3.1, 2.94, 3.32, 3.19], "Al180–N248": [3.59, 3.41, 3.13, 2.17, 1.96, 1.94, 1.99], "O246–H251": [3.33, 3.18, 2.99, 2.63, 1.11, 0.98, 0.97], "N248–H251": [1.02, 1.02, 1.02, 1.02, 1.52, 2.77, 2.63]}}}, "hydrogen's_vibrations_in_r²SCAN": {"moving_atoms_with_all_others_held": ["H251"], "harmonic_modes_per_cm": {"start": [1014, 1206, 3228], "top": ["788i", 1216, 1873], "end": [339, 1010, 3457]}, "zero_point_energy_to_add_eV": {"barrier": {"H": -0.146, "D": -0.103}, "reverse_barrier": {"H": -0.106, "D": -0.075}, "reaction_energy": {"H": -0.04, "D": -0.028}}}, "rates": {"about": "Estimates as (kT/h) exp(−barrier/kT), with any zero-point term above, and with no entropy or tunnelling. They are for atoms that already lie as at that end, so the supply of a reactant isn't in them. A barrier under 0.15 eV has none, nor has a path with no top between its ends, or an end that is held or that lies over a dip. The isotope ratio is from the harmonic partition functions of the modes above. An error of 0.1 eV is a factor of 18 at 125 °C, and of 6 at 400 °C.", "forward at 125 °C": {"log10_per_second": {"HSE06": -21.3, "HISS": -23.2, "r²SCAN": -21.2, "r²SCAN+rVV10": -20.9, "RPBE": -20.5}, "spread_in_decades": 2.7, "rate_over_that_with_D_for_every_moving_H": 3.6}, "forward at 400 °C": {"log10_per_second": {"HSE06": -7.1, "HISS": -8.2, "r²SCAN": -7.0, "r²SCAN+rVV10": -6.9, "RPBE": -6.6}, "spread_in_decades": 1.6, "rate_over_that_with_D_for_every_moving_H": 2.3}, "reverse at 125 °C": {"log10_per_second": {"HSE06": 9.5, "HISS": 9.7, "r²SCAN": 8.9, "r²SCAN+rVV10": 8.8, "RPBE": 8.2}, "spread_in_decades": 1.5, "rate_over_that_with_D_for_every_moving_H": 3.1}, "reverse at 400 °C": {"log10_per_second": {"HSE06": 11.1, "HISS": 11.2, "r²SCAN": 10.8, "r²SCAN+rVV10": 10.7, "RPBE": 10.3}, "spread_in_decades": 0.9, "rate_over_that_with_D_for_every_moving_H": 2.2}}, "electrons_in_HSE06": {"gap of In₀.₅Ga₀.₅As, eV": 0.52, "start": {"iao_charges": {"N248": -0.71, "H249": 0.32, "H250": 0.32, "H251": 0.32, "Al171": 1.1, "O246": -0.92}}, "top": {"iao_charges": {"N248": -0.9, "H249": 0.27, "H250": 0.28, "H251": 0.36, "Al171": 1.1, "O246": -0.81}}, "end": {"iao_charges": {"N248": -0.87, "H249": 0.26, "H250": 0.27, "H251": 0.39, "Al171": 1.07, "O246": -0.75}}}, "ends_in_HSE06": {"start": [{"atom": "N248", "bonds_angstrom": {"H250": 1.019, "H249": 1.022, "H251": 1.023, "Al135": 1.96}, "bond_angles_degrees": [104.5, 105.2, 105.9, 110.9, 111.6, 117.8]}, {"atom": "H249", "bonds_angstrom": {"N248": 1.022}}, {"atom": "H250", "bonds_angstrom": {"N248": 1.019}}, {"atom": "H251", "bonds_angstrom": {"N248": 1.023}}, {"atom": "Al171", "bonds_angstrom": {"O145": 1.8, "O151": 1.912, "O246": 1.946, "O191": 1.957, "As103": 2.449}}, {"atom": "O246", "bonds_angstrom": {"Al180": 1.756, "Al114": 1.773, "Al171": 1.946}, "bond_angles_degrees": [94.6, 95.6, 134.8]}], "end": [{"atom": "N248", "bonds_angstrom": {"H249": 1.014, "H250": 1.018, "Al180": 1.98, "In95": 2.395}, "bond_angles_degrees": [95.7, 103.4, 107.5, 112.0, 116.4, 119.6]}, {"atom": "H249", "bonds_angstrom": {"N248": 1.014}}, {"atom": "H250", "bonds_angstrom": {"N248": 1.018}}, {"atom": "H251", "bonds_angstrom": {"O246": 0.97}}, {"atom": "Al171", "bonds_angstrom": {"O145": 1.739, "O151": 1.862, "O191": 1.88, "As103": 2.434}, "bond_angles_degrees": [99.7, 100.1, 104.2, 111.7, 114.5, 122.7]}, {"atom": "O246", "bonds_angstrom": {"H251": 0.97, "Al114": 1.845, "Al180": 1.899}, "bond_angles_degrees": [107.8, 110.1, 141.0]}]}, "near_atoms_in_HSE06_angstrom": {"start": {"H251": [-2.0, 0.91, -0.66], "O246": [0.87, -0.11, 0.84], "N248": [-2.92, 0.48, -0.66], "Al180": [-0.5, -0.27, 1.93], "H249": [-3.21, 0.5, -1.64], "H250": [-3.53, 1.15, -0.18], "Al171": [0.89, 1.84, 0.9], "As103": [0.49, 1.93, -1.51], "In95": [-0.41, -0.38, -2.57], "O151": [-0.55, 1.51, 2.1], "Al114": [2.62, -0.31, 0.99], "As98": [-1.4, -2.58, -1.28], "O128": [-2.13, -0.84, 1.6], "O191": [2.75, 1.47, 1.4], "O154": [0.24, -0.91, 3.44], "O148": [0.03, -3.21, 1.7], "Al135": [-2.88, -1.35, 0.02], "O132": [2.73, -1.07, 2.62], "O145": [0.9, 3.62, 1.16], "As100": [-1.41, 3.6, -1.2], "Al119": [-1.88, 2.29, 3.03], "Al157": [1.91, -0.16, 3.95], "O170": [-3.38, 1.43, 2.44], "Al200": [-3.84, -0.29, 2.17], "As84": [-2.04, 1.09, -4.09], "O153": [-4.52, -1.37, 0.76], "Ga92": [-3.21, 2.95, -2.83], "Al117": [-0.38, 4.84, 1.67], "H105": [-5.21, 1.84, -0.13], "O214": [-3.4, -3.79, 1.94], "Al225": [2.31, 4.65, 1.52], "As99": [-5.45, 2.09, -1.61]}, "top, those over 0.1 Å from the start": {"H251": [0.0, 0.0, 0.0], "O246": [0.79, -0.21, 0.74], "N248": [-1.45, 0.4, 0.07], "Al180": [-0.8, -0.22, 1.8], "H249": [-2.1, -0.1, -0.52], "H250": [-1.67, 1.39, -0.02], "As103": [0.69, 1.95, -1.53], "O151": [-0.46, 1.52, 2.22], "As98": [-1.51, -2.54, -1.23], "O128": [-2.32, -1.2, 1.92], "O154": [0.14, -0.88, 3.33], "Al135": [-3.07, -2.17, 0.53], "O132": [2.63, -1.06, 2.56], "As100": [-1.27, 3.57, -1.21], "Al157": [1.79, -0.13, 3.88], "O153": [-4.65, -1.41, 0.81], "Ga92": [-3.13, 2.84, -2.75], "H105": [-4.92, 1.64, -0.08], "O214": [-3.35, -3.64, 1.68], "As99": [-5.24, 1.95, -1.53]}, "end, those over 0.1 Å from the start": {"H251": [0.72, -0.56, -0.28], "O246": [0.89, -0.48, 0.67], "N248": [-1.64, 0.43, -0.13], "Al180": [-0.78, -0.23, 1.54], "H249": [-2.59, 0.13, -0.29], "H250": [-1.7, 1.44, -0.15], "Al171": [0.93, 1.98, 0.89], "As103": [0.67, 1.93, -1.53], "In95": [-0.79, -0.28, -2.25], "O151": [-0.43, 1.48, 2.06], "As98": [-1.51, -2.67, -1.19], "O128": [-2.29, -1.17, 1.82], "O191": [2.65, 1.43, 1.42], "O154": [0.18, -0.84, 3.24], "Al135": [-3.08, -2.22, 0.52], "As100": [-1.28, 3.6, -1.18], "Al157": [1.79, -0.11, 3.88], "O153": [-4.64, -1.41, 0.79], "Ga92": [-3.17, 2.88, -2.73], "H105": [-4.93, 1.65, -0.05], "O214": [-3.35, -3.64, 1.71], "As99": [-5.25, 1.96, -1.5]}}, "run_times": ["r²SCAN relaxation in our DFT code (247 atoms): 162 s on 16 vCPUs (AMD EPYC).", "r²SCAN single point with a search for lower states in our DFT code, 4 runs (247 to 251 atoms): 108 to 190 s each on 32 vCPUs (AMD EPYC, Intel Xeon).", "sketches of the reaction's routes from a model of springs: 5 s on 2 vCPUs (AMD EPYC).", "searches for saddles and their ends with a learned potential, and not DFT (251 atoms): 140 s on one shared H100.", "r²SCAN single point in our DFT code, 4 runs (251 atoms): 67 to 215 s each on 16 vCPUs (AMD EPYC, Intel Xeon).", "r²SCAN relaxation of a reaction's end in our DFT code, 8 runs (251 atoms): 180 to 1,150 s each on 16 vCPUs (AMD EPYC, Intel Xeon).", "r²SCAN elastic band in our DFT code (251 atoms): 1,070 s on 32 vCPUs (Intel Xeon).", "HSE06 relaxation in our DFT code (247 atoms): 280 s on 32 vCPUs (AMD EPYC).", "HSE06 single point with a search for lower states in our DFT code (247 atoms): 54 s on one H200.", "HSE06 relaxation of a reaction's end in our DFT code, 2 runs (251 atoms): 786 to 823 s each on 32 vCPUs (Intel Xeon).", "HSE06 elastic band in our DFT code (251 atoms): 209 s on one H100.", "HSE06 single point with a search for lower states in our DFT code, 3 runs (251 atoms): 55 to 58 s each on one H100.", "HISS single point with a search for lower states in our DFT code, 3 runs (251 atoms): 69 to 70 s each on one H100.", "HISS single point with a search for lower states in our DFT code (247 atoms): 81 s on one H200.", "RPBE single point with a search for lower states in our DFT code, 4 runs (247 to 251 atoms): 78 to 117 s each on 32 vCPUs (AMD EPYC, Intel Xeon).", "r²SCAN+rVV10 single point with a search for lower states in our DFT code, 4 runs (247 to 251 atoms): 88 to 126 s each on 32 vCPUs (AMD EPYC, Intel Xeon).", "r²SCAN displacements of hydrogen in our DFT code, 3 runs (251 atoms): 336 to 958 s each on 16 vCPUs (Intel Xeon)."]}